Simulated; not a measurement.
{"formula": "Na2ThF6", "space_group": "P321", "property": "second-order optical susceptibility", "method": {"name": "r²SCAN perturbation theory to third order, for the electrons at low frequency with the ions held", "program": "The DFT code, with our own scripts for the figures over directions", "known_error": "In our tests on 17 crystals with gaps over 1.5 eV in r²SCAN, a main entry was typically 15% from the one measured with infrared light and at worst 3 times it, in NaNO₂, and small entries were far rougher."}, "notes": ["The response has local fields but no excitons, and keeps r²SCAN's own gap, which is about 7.4 eV on its k-mesh, though a mesh can miss the band edges.", "d is half of χ⁽²⁾, in Voigt's notation with x along a and z along c. Symmetry, and Kleinman's at low frequency, gives the entries that aren't listed, and all change sign in the inverted crystal.", "A powder's d is Kurtz and Perry's root mean square over orientations, which ignores phase matching. The largest d is a size, without its sign.", "Miller's ratio is the powder's d over the cube of the mean linear susceptibility.", "The tests that give the known error had no compound of Th.", "The values leave out spin–orbit coupling.", "The remaining notes are on the crystal's structure and ground state.", "The gap of a halide in r²SCAN is typically 25 to 35% too narrow, by our tests.", "With spin–orbit coupling a gap in r²SCAN is usually too narrow, so it needn't be nearer the real one than the gap without."], "structure": {"cell": {"a": 5.946, "c": 3.838}, "sites": [["Na", "2d", "1/3", "2/3", 0.4111], ["Th", "1a", 0, 0, 0], ["F", "3e", 0.618, 0, 0], ["F", "3f", 0.2536, 0, 0.5]], "relaxed_in": "r²SCAN", "starting_structure": "a calculated one from the Materials Project"}, "values": {"powder_d_pm_per_V": 0.26, "largest_d_with_pump_and_harmonic_polarised_alike_pm_per_V": 0.37, "light_polarised_for_that_d": "along a", "d_pm_per_V": {"d11": -0.37}, "refractive_indices_for_light_polarised": {"across c": 1.496, "along c": 1.543}, "miller_ratio_pm_per_V": 0.121}, "ground_state": {"method": "r²SCAN", "program": "dft", "energy_above_hull_meV_per_atom": 0, "magnetic_order": "none"}, "run_times": {"this_property": ["r²SCAN DFPT Raman tensors and χ⁽²⁾ with their ground state (9 atoms, 36 k-points, 45-point k-mesh for the density and further k-points of its own for the field's response): 19 s on 16 vCPUs (AMD EPYC)."]}}